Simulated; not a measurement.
{"formula": "Ag2SiF6", "space_group": "C2/m", "property": "infrared spectrum", "method": {"name": "r²SCAN, from the harmonic vibrations at Γ and the Born charges", "program": "dft", "known_error": "In our tests of r²SCAN on 200 measured infrared and Raman lines of 41 crystals, half of the frequencies were within 1.6% and nine in ten within 7%, soft ones worst, but no intensity was compared with a measurement."}, "notes": ["By symmetry, the optical modes are 7Ag + 5Bg, seen in Raman spectra alone; and 5Au + 7Bu, seen in infrared spectra alone.", "Only a few kinds of bond are examined in naming a mode's motion, so it may also stretch others.", "The lines are at their harmonic, transverse frequencies. Stability away from Γ wasn't calculated. Intensities are areas, averaged over directions and for a mole of the formula as it's written. A relative one has the largest as 100, and is null where symmetry forbids the line. Brackets give the direction of the field that is absorbed. Only the main shares of the kinetic energy are given.", "The remaining notes are on the crystal's structure and ground state.", "r²SCAN puts Cu's and Ag's filled d levels too high, so such a compound's gap is typically 1 to 2 eV too narrow, and can close."], "caution": "Some of these results are doubtful; see the notes after them.", "values": {"infrared_active_lines": 12, "strongest_line_cm-1": 716, "its_intensity_km_per_mol": 590, "total_intensity_km_per_mol": 2401, "highest_polar_longitudinal_frequency_cm-1": 794, "lines": [{"frequency_cm-1": 40, "symmetry": "Bg", "relative_intensity": null, "raman_active": true, "kinetic_energy": "F 95%", "motion": "turns SiF₆ groups"}, {"frequency_cm-1": 59, "symmetry": "Ag", "relative_intensity": null, "raman_active": true, "kinetic_energy": "Ag 94%"}, {"frequency_cm-1": 66, "symmetry": "Bg", "relative_intensity": null, "raman_active": true, "kinetic_energy": "F 84%, Ag 16%", "motion": "turns SiF₆ groups"}, {"frequency_cm-1": 74, "symmetry": "Bg", "relative_intensity": null, "raman_active": true, "kinetic_energy": "Ag 79%, F 21%"}, {"frequency_cm-1": 96, "symmetry": "Bu (⊥ b)", "relative_intensity": 14, "raman_active": false, "kinetic_energy": "F 50%, Ag 40%", "motion": "shifts SiF₆ groups"}, {"frequency_cm-1": 96, "symmetry": "Ag", "relative_intensity": null, "raman_active": true, "kinetic_energy": "Ag 86%"}, {"frequency_cm-1": 101, "symmetry": "Au (∥ b)", "relative_intensity": 15, "raman_active": false, "kinetic_energy": "F 49%, Ag 39%", "motion": "shifts SiF₆ groups"}, {"frequency_cm-1": 128, "symmetry": "Ag", "relative_intensity": null, "raman_active": true, "kinetic_energy": "F 80%, Ag 20%", "motion": "turns SiF₆ groups"}, {"frequency_cm-1": 152, "symmetry": "Bu (⊥ b)", "relative_intensity": 21, "raman_active": false, "kinetic_energy": "F 49%, Ag 40%", "motion": "shifts SiF₆ groups"}, {"frequency_cm-1": 249, "symmetry": "Au (∥ b)", "relative_intensity": 0, "raman_active": false, "kinetic_energy": "F 100%", "motion": "bends SiF₆ groups"}, {"frequency_cm-1": 259, "symmetry": "Au (∥ b)", "relative_intensity": 1, "raman_active": false, "kinetic_energy": "F 100%", "motion": "bends SiF₆ groups"}, {"frequency_cm-1": 292, "symmetry": "Bu (⊥ b)", "relative_intensity": 0, "raman_active": false, "kinetic_energy": "F 99%", "motion": "bends SiF₆ groups"}, {"frequency_cm-1": 394, "symmetry": "Bg", "relative_intensity": null, "raman_active": true, "kinetic_energy": "F 100%", "motion": "bends SiF₆ groups"}, {"frequency_cm-1": 406, "symmetry": "Ag", "relative_intensity": null, "raman_active": true, "kinetic_energy": "F 100%", "motion": "bends SiF₆ groups"}, {"frequency_cm-1": 407, "symmetry": "Ag", "relative_intensity": null, "raman_active": true, "kinetic_energy": "F 100%", "motion": "bends SiF₆ groups"}, {"frequency_cm-1": 458, "symmetry": "Au (∥ b)", "relative_intensity": 24, "raman_active": false, "kinetic_energy": "F 79%, Si 21%", "motion": "bends SiF₆ groups"}, {"frequency_cm-1": 460, "symmetry": "Bu (⊥ b)", "relative_intensity": 22, "raman_active": false, "kinetic_energy": "F 78%, Si 22%", "motion": "bends SiF₆ groups"}, {"frequency_cm-1": 469, "symmetry": "Bu (⊥ b)", "relative_intensity": 29, "raman_active": false, "kinetic_energy": "F 78%, Si 22%", "motion": "bends SiF₆ groups"}, {"frequency_cm-1": 475, "symmetry": "Bg", "relative_intensity": null, "raman_active": true, "kinetic_energy": "F 100%", "motion": "stretches Si–F antisymmetrically"}, {"frequency_cm-1": 476, "symmetry": "Ag", "relative_intensity": null, "raman_active": true, "kinetic_energy": "F 100%", "motion": "stretches Si–F antisymmetrically"}, {"frequency_cm-1": 645, "symmetry": "Ag", "relative_intensity": null, "raman_active": true, "kinetic_energy": "F 100%", "motion": "stretches Si–F symmetrically"}, {"frequency_cm-1": 701, "symmetry": "Bu (⊥ b)", "relative_intensity": 94, "raman_active": false, "kinetic_energy": "Si 59%, F 41%", "motion": "stretches Si–F antisymmetrically"}, {"frequency_cm-1": 704, "symmetry": "Au (∥ b)", "relative_intensity": 86, "raman_active": false, "kinetic_energy": "Si 60%, F 40%", "motion": "stretches Si–F antisymmetrically"}, {"frequency_cm-1": 716, "symmetry": "Bu (⊥ b)", "relative_intensity": 100, "raman_active": false, "kinetic_energy": "Si 59%, F 41%", "motion": "stretches Si–F antisymmetrically"}]}, "structure": {"cell": {"a": 9.437, "b": 5.348, "c": 5.894, "beta": 128.36}, "sites": [["Ag", "4i", 0.222, 0, 0.7162], ["Si", "2a", 0, 0, 0], ["F", "4i", 0.219, 0, 0.3042], ["F", "8j", 0.048, 0.2238, 0.8531]], "relaxed_in": "r²SCAN", "starting_structure": "a calculated one from the Alexandria database"}, "ground_state": {"method": "r²SCAN", "program": "dft", "energy_above_hull_meV_per_atom": 0, "magnetic_order": "none"}, "notes_on_the_results": {"notes": ["The second strongest line, at 701 cm⁻¹, is 94% as strong as the strongest, so a small error could make them change places.", "The Born charges, as means over directions and each element's atoms, are 1.41 for Ag, 3.46 for Si and −1.05 for F.", "The remaining notes are on the crystal's structure and ground state.", "The crystal's relaxation began in space group P2_1/c with 18 atoms in the primitive cell, and ended within 0.03 Å of the higher symmetry of space group C2/m."]}, "run_times": {"this_property": ["r²SCAN DFPT Γ-point phonons, permittivity and Born charges with their ground state (9 atoms, 75 k-points, further k-points of its own for the field's response): 24 s on 16 vCPUs (AMD EPYC)."]}}